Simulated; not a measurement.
{"formula": "ZnSc2VO6", "space_group": "P1", "property": "relaxed structure and formation energy", "method": {"name": "r²SCAN+U (U = 1 eV on V)", "program": "dft", "known_error": "On oxides and halides with a U in our tests, it missed measured formation enthalpies by 0.03 eV per atom and volumes by 1% on average. Its competing phases and elements may have used any of our builds. Put on one zero, their energies agreed within 0.13 meV per atom in nine of ten, but about one magnetic run in fifty ended in another state."}, "notes": ["A learned potential took the relaxation's first steps, and DFT finished it. No distortion of lower symmetry was looked for, except any that an order of spins or orbitals brings, so the crystal may be unstable against one.", "The hull is built from a list of measured and predicted phases of these elements, in the same method. Most of those were relaxed by a learned potential and then loosely by DFT, which in a few left the potential's cell as it was.", "The energies of the metals with a U, and of O₂, F₂ and Cl₂, each have a shift that is fitted to measured formation enthalpies.", "A label such as Sc1 counts that element's sites, in the structure's order.", "Our list of phases has no other structure of this formula, so none was compared.", "In our tests on six oxides and oxyhalides of Ti or V with one d electron, the gap in r²SCAN with a U was 0.1 to 0.7 eV too narrow in three, but about 0.8 too wide in the three whose measured gaps are only 0.1 to 0.2 eV.", "r²SCAN+U can choose the wrong magnetic order, or give one to a crystal that really has none.", "A U can give moments to a compound with one d electron that really has none, as it does the metal SrVO₃, and VO₂, whose ions really pair."], "caution": "Some of these results are doubtful; see the notes after them.", "values": {"formation_energy_eV_per_atom": -3.02, "energy_above_hull_meV_per_atom": 45, "band_gap_eV": 1.26, "gap_is_direct": false, "least_direct_gap_eV": 1.35, "density_g_per_cm3": 4.58, "volume_Å3_per_atom": 10.95, "magnetic_order": "ferromagnetic", "kind_of_order_is_decided_in_this_method": true, "net_moment_μB_per_formula_unit": 1.0, "dimensions_of_bonding": 3, "is_polar": true, "nearest_neighbours_Å": {"V–O": 1.77, "Zn–O": 1.97, "Sc–O": 2.04}, "neighbours": {"Zn": "6 O (3 at 1.97 to 1.99 and 3 at 2.23 to 2.51 Å) [ZnO₆ octahedron, uneven bonds, angles 73 to 111°]", "Sc1 and Sc2": "6 O at 2.04 to 2.24 Å [ScO₆ octahedron, angles 74 to 106°]", "V": "6 O at 1.77 to 2.06 Å [VO₆ octahedron, uneven bonds, angles 79 to 102°]", "O1 and O4": "1 V at 1.77 to 1.91 Å, 2 Sc at 2.04 to 2.24 Å and 1 Zn at 2.46 to 2.51 Å", "O2, O3 and O5": "1 Zn at 1.97 to 1.99 Å, 2 Sc at 2.04 to 2.17 Å and 1 V at 2.03 to 2.06 Å", "O6": "1 V at 1.95 Å, 2 Sc at 2.10 and 2.14 Å and 1 Zn at 2.23 Å"}, "shortest_distances_of_other_pairs_Å": {"Sc–V": 2.9, "Zn–Sc": 3.04, "Zn–V": 3.62, "Sc–Sc": 3.7}, "lowest_mixture_of_other_formulas": [{"formula": "Sc2O3", "space_group": "Ia-3", "share_of_atoms": 0.375, "formation_energy_eV_per_atom": -3.946, "structure_is_from": "the Materials Project"}, {"formula": "ScVO4", "space_group": "I4_1/amd", "share_of_atoms": 0.3, "formation_energy_eV_per_atom": -3.066, "structure_is_from": "the Materials Project"}, {"formula": "ZnV2O4", "space_group": "I4_1/a", "share_of_atoms": 0.175, "formation_energy_eV_per_atom": -2.34, "structure_is_from": "the Materials Project"}, {"formula": "ZnO", "space_group": "P6_3mc", "share_of_atoms": 0.15, "formation_energy_eV_per_atom": -1.71, "structure_is_from": "the Materials Project"}], "energy_above_that_mixture_meV_per_atom": 45}, "structure": {"cell": {"a": 5.155, "b": 5.199, "c": 5.548, "alpha": 91.34, "beta": 117.37, "gamma": 119.05}, "sites": [["Zn", "1a", 0, 0, 0], ["Sc", "1a", 0.4538, 0.2141, 0.6668], ["Sc", "1a", 0.467, 0.7329, 0.1753], ["V", "1a", 0.0479, 0.5213, 0.5556], ["O", "1a", 0.2429, 0.7928, 0.3738], ["O", "1a", 0.2501, 0.9145, 0.8585], ["O", "1a", 0.5307, 0.6151, 0.8437], ["O", "1a", 0.6171, 0.4392, 0.3787], ["O", "1a", 0.9596, 0.3259, 0.8484], ["O", "1a", 0.9642, 0.1485, 0.358]], "relaxed_in": "r²SCAN+U (U = 1 eV on V)", "before_relaxation": {"source": "a calculated one from the Alexandria database", "space_group": "P1", "cell": {"a": 5.214, "b": 5.261, "c": 5.62, "alpha": 91.26, "beta": 117.24, "gamma": 119.11}, "sites": [["Zn", "1a", 0, 0, 0], ["Sc", "1a", 0.4535, 0.214, 0.6666], ["Sc", "1a", 0.4698, 0.734, 0.1811], ["V", "1a", 0.0535, 0.5232, 0.5636], ["O", "1a", 0.2494, 0.7961, 0.3793], ["O", "1a", 0.2562, 0.9171, 0.8631], ["O", "1a", 0.5302, 0.6128, 0.8472], ["O", "1a", 0.6179, 0.4434, 0.3827], ["O", "1a", 0.9601, 0.3297, 0.854], ["O", "1a", 0.9636, 0.1457, 0.364]]}}, "notes_on_the_results": {"notes": ["Through its 6 O, Zn shares a face with 1 Sc, edges with 3 Sc, and corners with 3 Sc and 6 V. Through its 6 O, Sc1 shares a face with 1 Zn, edges with 3 V, and corners with 3 Zn and 6 Sc (Sc–O–Sc 124 to 132°). Through its 6 O, Sc2 shares a face with 1 V, edges with 3 Zn, and corners with 6 Sc (Sc–O–Sc 124 to 132°) and 3 V. Through its 6 O, V shares a face with 1 Sc, edges with 3 Sc, and corners with 6 Zn and 3 Sc.", "The formation energy is relative to hcp Zn, hcp Sc (ferromagnetic in r²SCAN, unlike the real metal; the moments lower that metal by about 40 meV per Sc atom), V's fitted energy and O₂'s fitted energy.", "Occupations of the d shells' natural orbitals, out of 1 for each spin, with U = 1 eV on V: V, majority 0.98, 0.36, 0.29, 0.23, 0.22 and minority 0.31, 0.28, 0.19, 0.18, 0.12.", "The electrons with a U may settle in several states, and this is the lowest that a search found in this cell.", "The band gap is indirect, from a point near k = (0.13, 0.17, −0.15) to the zone-boundary point k = (0.5, 0, 0). Both edges of the gap belong to the majority spin. The least direct gap within one spin lies at the zone-boundary point k = (0.5, 0, 0). Here k is in the reciprocal axes of the conventional cell."]}, "run_times": {"relaxation_and_ground_state": ["The learned potential PET-OMat, first guess at the structure, which DFT may not use (10 atoms): 11 s on 4 vCPUs (Intel Xeon).", "r²SCAN+U single point, 17 runs: from 7 s (10 atoms, 60 k-points, light settings) to 61 s (20 atoms, 30 k-points, spin-polarised, light settings) on 4 vCPUs, summing to 7.3 min.", "r²SCAN+U single point, 2 runs (40 atoms, spin-polarised): 23 s (16 k-points, light settings) and 94 s (96 k-points) on 16 vCPUs (AMD EPYC).", "r²SCAN+U search for the lowest filling of the orbitals, 2 runs (10 atoms, 3×3×3 k-mesh, spin-polarised, light settings): 13 to 62 s each on 4 vCPUs.", "r²SCAN+U relaxation, 4 runs (spin-polarised): from 28 s (10 atoms, 100 k-points, 10 steps) to 41 s (20 atoms, 192 k-points, 2 steps) on 16 vCPUs (AMD EPYC), summing to 2.2 min.", "r²SCAN+U single point with band energies, 3 runs (10 atoms, 384 k-points, spin-polarised): from 24 s (bands at 15 k-points) to 46 s (bands at 262 k-points) on 16 vCPUs (AMD EPYC), summing to 98 s.", "Together these used 2.1 vCPU-hours."]}}